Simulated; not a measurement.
{"formula": "K2SeS2", "space_group": "Cmc2_1", "property": "orbital make-up of the electronic states", "method": {"name": "r²SCAN+rVV10, with Löwdin's projections of the states", "program": "our DFT code", "known_error": "In our tests on 61 crystals, our DFT code and VASP agreed within 0.05 eV on a centre and 1 point on a share nine times in ten, but another choice of orbitals often changes a share by 10 to 60% of itself, and typically moves a centre by 0.1 eV, or by 0.3 for an early metal's d and 0.7 for a metal's p."}, "notes": ["Our DFT code projects the states on free atoms' orbitals, made orthogonal by Löwdin's method, and our own script averages over energy, so counts and shares are approximate.", "A shell's centre is the mean energy of the middle 80% of its filled states, over all its element's atoms, and its marks are the means around their 10% and 90% points. Its count includes its share of the bonds, so a formally empty shell has one too.", "Energies are from the valence-band top, and states are counted down to −17 eV. A shell may have gaps between its marks, so its centre is a mean and needn't be a level. Weight in a distant band can pull a mark far out, and the centre too.", "The shares of the highest filled and the lowest empty state are means over any states that are degenerate with them. Those within 0.3 eV can differ, since a flatter band nearby can outweigh that state.", "The rest of the states lies in shells that aren't named, such as most elements' outer s, or in no orbital, as between the atoms. Most metals' empty p shells aren't projected on, so their neighbours' counts and shares take in part of that weight.", "These states are calculated without spin–orbit coupling, which would split Se 4p.", "The remaining notes are on the crystal's structure and ground state.", "The gap in r²SCAN+rVV10 is typically 20 to 30% too narrow, by our tests."], "values": {"filled_shells": {"K 3p": {"electrons_per_atom": 6.0, "centre_eV": -13.57, "lower_mark_eV": -13.9, "upper_mark_eV": -13.3}, "Se 4p": {"electrons_per_atom": 4.1, "centre_eV": null, "lower_mark_eV": null, "upper_mark_eV": -0.3}, "S 3p": {"electrons_per_atom": 4.8, "centre_eV": -2.19, "lower_mark_eV": -5.1, "upper_mark_eV": -0.6}}, "shares_within_0.3_eV_of_the_valence_band_top_percent": {"S 3p": 56, "Se 4p": 39, "the rest": 5}, "shares_within_0.3_eV_of_the_conduction_band_bottom_percent": {"S 3p": 40, "Se 4p": 35, "the rest": 25}, "shares_of_the_highest_filled_state_percent": {"S 3p": 55, "Se 4p": 42, "the rest": 3}, "shares_of_the_lowest_empty_state_percent": {"S 3p": 37, "Se 4p": 36, "the rest": 27}}, "structure": {"cell": {"a": 7.349, "b": 9.961, "c": 7.395}, "sites": [["K", "4a", 0, 0.0753, 0], ["K", "4a", 0, 0.3955, 0.2104], ["Se", "4a", 0, 0.2872, 0.6611], ["S", "8b", 0.2374, 0.3417, 0.8372]], "relaxed_in": "r²SCAN+rVV10", "starting_structure": "a calculated one, made by putting other elements into a structure from the Materials Project or the Crystallography Open Database and relaxing it with the learned potential PET-OMat"}, "ground_state": {"method": "r²SCAN+rVV10", "program": "our DFT code", "energy_above_hull_meV_per_atom": 0, "magnetic_order": "none"}, "notes_on_the_results": {"notes": ["Part of Se 4p lies far down, among the s bands, which pull its lower mark down to −8.6 eV, and can pull its centre too, which comes out at −3.60 eV, so neither is given as a value.", "The highest energy at which K 3p holds most of the states is −13.23 eV, and the next band begins 0.70 eV above that."]}, "run_times": {"this_property": ["Our DFT code, r²SCAN+rVV10 single point with density of states (10 atoms, 100 k-points, 800-point k-mesh for the density of states): 73 s on 16 vCPUs (Intel Xeon)."]}}